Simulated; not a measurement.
{"formula": "Ti5B2Te", "space_group": "I4/mcm", "property": "plasma frequency and Fermi velocity", "method": {"name": "r²SCAN", "program": "The DFT code and BoltzTraP2 26.3.1", "known_error": "In our tests on 28 metals, its plasma frequencies missed the measured ones by 13% in the median and were mostly too high, most of all in the magnets Fe and FeSn, at 1.7 and 2.6 times the measured."}, "notes": ["BoltzTraP2 interpolated the bands from 288 irreducible k-points. The sums over the Fermi surface are at 300 K, without spin–orbit coupling. The plasma frequency is Drude's, unscreened. All electrons are taken to have one mean free path λ, which isn't calculated. Correlations that make electrons heavier are left out.", "These are the figures of the magnetic order that is given, and can change much with that order."], "caution": "The crystal's structure or ground state is in some doubt; see the notes after the results.", "structure": {"cell": {"a": 6.195, "c": 11.994}, "sites": [["Ti", "4c", 0, 0, 0], ["Ti", "16l", 0.1712, 0.6712, 0.1247], ["B", "8h", 0.388, 0.888, 0], ["Te", "4a", 0, 0, 0.25]], "relaxed_in": "r²SCAN", "starting_structure": "a calculated one from the Alexandria database"}, "values": {"plasma_frequency_eV": 2.42, "rms_fermi_velocity_1e5_m_per_s": 1.88, "resistivity_times_mean_free_path_1e-16_ohm_m2": 17.5, "lowest_plasma_frequency_eV": 2.37, "highest_plasma_frequency_eV": 2.45, "resistivity_times_mean_free_path_along_best_axis_1e-16_ohm_m2": 17.1, "resistivity_times_mean_free_path_along_worst_axis_1e-16_ohm_m2": 17.7, "spin_polarisation_of_current_percent": 16}, "ground_state": {"method": "r²SCAN", "program": "dft", "energy_above_hull_meV_per_atom": 47, "magnetic_order": "ferromagnetic", "kind_of_order_is_decided_in_this_method": false}, "notes_on_the_results": {"notes": ["The plasma frequency is 2.45 eV in the ab plane and 2.37 along c, with a root mean square of 2.42.", "The resistivity times λ is 17.7 × 10⁻¹⁶ Ω m² in the ab plane and 17.1 along c, with a harmonic mean of 17.5.", "The mean plasma frequency is 1.85 eV for the majority spin and 1.57 eV for the minority spin, which add in squares. In these sums the two spins have 0.31 and 0.60 states per eV and atom, with root-mean-square velocities of 2.45 and 1.50 × 10⁵ m/s. With one relaxation time, the current's spin polarisation is 16%, in favour of the majority spin.", "The remaining notes are on the crystal's structure and ground state.", "The magnetic order is undecided, since the lowest states are too close to rank with confidence. DFT often gives a metal weak moments that the real one lacks, so this one's may not be real."]}, "run_times": {"this_property": ["r²SCAN single point with band energies, 5 runs (16 atoms, 432 k-points, spin-polarised): from 15 s (bands at 46 k-points) to 64 s (bands at 288 k-points) on 16 vCPUs (AMD EPYC), summing to 3.7 min.", "BoltzTraP2, band interpolation and Boltzmann transport, 3 runs (16 atoms): from 6 s (22 bands, 46 irreducible k-points) to 7 s (23 bands, 288 irreducible k-points) on 4 vCPUs (Intel Xeon), summing to 19 s.", "Together these used 60 vCPU-minutes."]}}